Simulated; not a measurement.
{"formula": "Ba2VO4", "space_group": "I4/mmm", "property": "altermagnetism and spin splitting", "method": {"name": "r²SCAN+U (U = 1 eV on V)", "program": "dft", "known_error": "Its classing of a given order agreed with a second analysis for all 137 antiferromagnets in our tests, so it is as sure as the calculated order and structure."}, "notes": ["In the calculated order, spins are opposed in all of the V–V pairs at 4.04 Å and in none at 5.71 Å. The real crystal's pattern can be another.", "The remaining notes are on the crystal's structure and ground state.", "r²SCAN+U can choose the wrong magnetic order, or give one to a crystal that really has none.", "A U can give moments to a compound with one d electron that really has none, as it does the metal SrVO₃, and VO₂, whose ions really pair."], "caution": "The crystal's structure or ground state is in some doubt; see the notes after the results.", "values": {"is_altermagnet": false, "largest_spin_moment_within_a_sphere_μB": 0.78}, "structure": {"cell": {"a": 4.037, "c": 13.047}, "sites": [["Ba", "4e", 0, 0, 0.3596], ["V", "2a", 0, 0, 0], ["O", "4c", 0, 0.5, 0], ["O", "4e", 0, 0, 0.1441]], "relaxed_in": "r²SCAN+U (U = 1 eV on V)", "starting_structure": "a calculated one from the Alexandria database"}, "ground_state": {"method": "r²SCAN+U", "program": "dft", "energy_above_hull_meV_per_atom": 21, "magnetic_order": "antiferromagnetic"}, "notes_on_the_results": {"notes": ["It isn't an altermagnet, since a translation takes one spin's atoms to the other's, which makes the two spins' bands the same at every k-point. None of the orders that were searched is one.", "The remaining notes are on the crystal's structure and ground state.", "The crystal lies 21 meV per atom above another structure of this formula, one from the Materials Project in space group P2_1/c.", "The lowest calculated mixture of competing phases rests on the fitted energy of V, with which that metal's compounds are usually off by 0.1 eV for each of its atoms, and seldom by over 0.3. Alloys and other metal-rich compounds of V are left out in r²SCAN+U, and one of them might lower the mixture."]}}